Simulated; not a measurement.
{"step": "In• + H₂O → In–OH + H", "site": "a dangling bond on In, backed by two As and one O", "place": "0.7 Å into the InAs from interface 2, the lower cation-terminated (001) face of InAs under Al₂O₃", "stack": "Al₂O₃ on In-terminated InAs(001)", "series": ["a molecule that passivates one dangling bond and frees an H atom (at H112, a dangling bond on In, backed by two As and one O) in a stack of Al₂O₃ on In-terminated InAs(001), by the molecule", "the step X• + H₂O → X–OH + H (X is the site's own atom), at the dangling bonds in a stack of Al₂O₃ on In-terminated InAs(001)"], "model": "The clean cell has 256 atoms and is 12.2 × 12.2 Å in the plane. It repeats 16 Å of InAs and 13 Å of amorphous Al₂O₃, with no vacuum. The cell is a periodic stack of 16 Å of InAs(001), at its own r²SCAN lattice in the plane, and 13 Å of amorphous Al₂O₃, of about 3.2 g/cm³. The channel's two faces have 34 In–O and 2 In–H bonds. The film has just enough oxygen to close every shell. The learned potentials NEP89 and PET-MAD melted the film and cooled it over about 140 ps, with restraints that kept the faces' chosen bonds, the layers and a small dipole, and kept it from crystallising. It was chosen from several such quenches for a clean gap and a weak field in the channel, in r²SCAN. r²SCAN made and undid 24 defects in it, to let it settle, and relaxed its atoms and its period. A real interface has many local structures, and this is only one model.", "method": "Plane-wave PAW DFT in our DFT code, with waves that fade out about a cutoff of 510 eV and end at 561, the one k-point (¼, ¼, ¼) and 0.01 eV of Gaussian smearing. A model of springs sketched routes for this step, with its possible partners and the sides from which they meet. A learned potential followed those, and proposed 4 routes. The meta-GGA r²SCAN took a single point at each one's top, and relaxed the ends of each, with all atoms free in a fixed lattice. It ran a climbing-image nudged elastic band of five inner images on 1 of them. The screened hybrid HSE06 then relaxed that route's ends and band again. The values in the double range-separated hybrid HISS and the long-range corrected hybrid LC-ωPBE are single points on HSE06's structures. The values in r²SCAN+rVV10 and the GGA RPBE are single points on r²SCAN's structures. The periodic images of each stage's fitted dipole are removed by this study's own model of layered dielectrics. Every functional's start, top and end were solved with a search for lower electronic states. This is one step at one site of one model, and another mechanism can be lower. The energies have no vibrations, tunnelling or temperature.", "known_errors": "Against 10 measured activation energies of H₂'s reaction with dangling bonds and of the H's loss, with zero-point terms, HSE06 was 0.35 eV off on average (16% of their size). That missed our marks, but beat predicting no change between like cases. The others' mean misses were: HISS 0.36 eV (17%), r²SCAN 0.39 eV (18%). At the Si and Ge of a channel, its barriers counted from H₂ in the gas were on average 0.33 eV too low (21%), and its energies to free an H atom 0.48 eV too high (18%). Some of the measured barriers count from H₂ dissolved in the oxide, which could move that first error by 0.1 eV (6%) either way. Those are all in Si, SiGe, SiC or SiO₂, and no other material's, passivant's or step's energy was checked. In 162 cases drawn at random, a wider search from another seed found a top over 0.1 eV lower in r²SCAN for 11, by up to 1.05 eV (65% of its barrier). In 124 cases, VASP's r²SCAN barrier on the same structures differed by 0.01 eV on average (0.9%). A site alone was relaxed once from the clean stack's structure, with no search for lower forms. ", "notes": ["In HSE06 and r²SCAN the H that is given off ends bonded to In5, and not as a free atom.", "In HSE06 the program warned that an end may lie above its minimum, which would make the barrier from it too low.", "In r²SCAN another route's end, with the products placed otherwise, lies 2.18 eV under this one's, so the barrier from there is that much higher.", "The two paths differ in whether In81–O215 and Al179–O189 change, so some of the functionals' spread may come from that.", "In HSE06, HISS, r²SCAN, r²SCAN+rVV10 and RPBE the start has an electron in the stack's own bands, or on atoms further from the site. Its energy then may depend on this thin cell, so no barrier or reaction energy uses it.", "In LC-ωPBE the start has spin or a change of bonds elsewhere in the stack. Its energy then depends on this thin cell, so no barrier or reaction energy uses it."], "conventions": "The reaction energy is the end's less the start's. Each is this route's own local minimum, with the reactants or the products side by side, and their lowest form can lie well under it. Atoms keep their numbers in the clean stack, but for added ones and the site's own H, which follow those, and z runs across the layers. Each near atom is given in one periodic image, so a bond may cross the cell's edge. An IAO charge is an atom's charge in our DFT code's intrinsic atomic orbitals.", "bonds_in_HSE06": {"broken": ["O257–H259"], "formed": ["In1–O138", "In5–H259", "In6–O109", "Al182–O257", "O202–Al248"]}, "reverse_barrier_eV": {"HSE06": 0.08, "HISS": 0.08, "LC-ωPBE": 0.02, "r²SCAN": 0.08, "r²SCAN+rVV10": 0.07, "RPBE": 0.06}, "eV over the neutral dangling bond alone and H₂O in the gas": {"top": {"HSE06": 2.01, "HISS": 1.91, "LC-ωPBE": 1.68}, "end": {"HSE06": 1.94, "HISS": 1.83, "LC-ωPBE": 1.66}}, "paths": {"HSE06": {"distance_along_it_angstrom": [0.0, 1.23, 2.48, 3.13, 4.23, 5.33, 6.25], "uncorrected_energy_eV": [0.0, 0.16, 0.01, 0.12, 0.43, 2.48, 2.4], "lengths_angstrom": {"In1–O138": [3.25, 2.37, 2.17, 2.18, 2.24, 2.14, 2.14], "In5–H259": [3.53, 3.64, 3.19, 3.28, 3.29, 2.41, 1.93], "In6–O109": [2.81, 3.15, 3.8, 3.5, 2.97, 2.56, 2.43], "Al182–O257": [3.22, 2.86, 2.2, 2.24, 2.5, 2.05, 1.93], "O202–Al248": [2.76, 2.83, 2.78, 2.71, 2.25, 2.05, 2.02], "O257–H259": [1.03, 0.97, 0.98, 0.97, 0.96, 1.7, 2.44]}}, "r²SCAN": {"distance_along_it_angstrom": [0.0, 1.18, 2.57, 3.19, 4.55, 5.62, 6.46], "uncorrected_energy_eV": [0.0, 0.11, 0.08, 0.11, 0.42, 2.23, 2.16], "lengths_angstrom": {"In1–O138": [3.27, 2.45, 2.17, 2.17, 2.24, 2.15, 2.14], "In5–H259": [3.5, 3.65, 3.2, 3.24, 3.28, 2.37, 1.93], "In6–O109": [2.69, 2.95, 3.65, 3.56, 2.81, 2.47, 2.38], "In81–O215": [2.49, 2.57, 2.58, 2.78, 2.84, 2.81, 2.82], "Al179–O189": [2.53, 2.21, 2.22, 2.12, 2.09, 2.11, 2.11], "Al182–O257": [3.27, 3.05, 2.26, 2.18, 2.47, 2.07, 1.93], "O202–Al248": [2.79, 2.83, 2.78, 2.71, 2.25, 2.04, 2.01], "O257–H259": [1.03, 0.99, 0.98, 0.97, 0.96, 1.69, 2.39]}}}, "hydrogen's_vibrations_in_r²SCAN": {"moving_atoms_with_all_others_held": ["H259"], "harmonic_modes_per_cm": {"start": [1118, 1325, 2346], "top": [311, 611, 678], "end": [447, 561, 1041]}, "note": "The top's unstable mode needs atoms that are held here, so it isn't among these, and the top's zero-point term keeps a mode too many.", "zero_point_energy_to_add_eV": {"barrier": {"H": -0.198, "D": -0.14}, "reverse_barrier": {"H": -0.028, "D": -0.02}, "reaction_energy": {"H": -0.17, "D": -0.12}}}, "electrons_in_HSE06": {"gap of InAs, eV": 0.25, "start": {"iao_charges": {"O257": -0.71, "H258": 0.37, "H259": 0.37, "In8": 0.76}, "hirshfeld_spins": {"In1": 0.18, "In2": 0.11, "O101": 0.08, "As9": 0.06}}, "top": {"iao_charges": {"O257": -0.7, "H258": 0.37, "H259": 0.05, "In8": 0.75}, "hirshfeld_spins": {"H259": 0.39, "O257": 0.16, "In5": 0.08, "O109": 0.06}}, "end": {"iao_charges": {"O257": -0.77, "H258": 0.36, "H259": -0.05, "In8": 0.77}, "hirshfeld_spins": {"As13": 0.28, "H259": 0.26, "In5": 0.09, "In23": 0.04}, "localised orbitals over the valence edge of InAs": [{"eV": 1.07, "spin": "down", "filling": 0.0, "largest_shares": {"H259": 0.2, "As13": 0.16, "In23": 0.04, "In22": 0.04}}]}}, "ends_in_HSE06": {"start": [{"atom": "O257", "bonds_angstrom": {"H259": 1.025, "H258": 1.036, "In8": 2.047}, "bond_angles_degrees": [108.4, 110.4, 119.2]}, {"atom": "H258", "bonds_angstrom": {"O257": 1.036}}, {"atom": "H259", "bonds_angstrom": {"O257": 1.025}}, {"atom": "In8", "bonds_angstrom": {"O257": 2.047, "O103": 2.144, "As16": 2.535, "As13": 2.594}, "bond_angles_degrees": [83.9, 88.0, 94.5, 121.1, 131.0, 139.1]}], "end": [{"atom": "O257", "bonds_angstrom": {"H258": 0.982, "Al182": 1.928, "In8": 2.06}, "bond_angles_degrees": [97.6, 105.8, 144.0]}, {"atom": "H258", "bonds_angstrom": {"O257": 0.982}}, {"atom": "H259", "bonds_angstrom": {"In5": 1.929}}, {"atom": "In8", "bonds_angstrom": {"O257": 2.06, "O103": 2.125, "As16": 2.558, "As13": 2.593}, "bond_angles_degrees": [93.6, 94.5, 104.4, 118.7, 121.8, 122.2]}]}, "near_atoms_in_HSE06_angstrom": {"start": {"H259": [1.17, 0.37, -0.05], "O257": [0.64, 1.23, 0.15], "H258": [0.76, 1.87, -0.66], "O165": [-0.62, 0.56, -2.21], "In5": [-1.68, -1.11, 1.42], "Al139": [0.86, -2.09, -0.7], "Al183": [-2.17, 0.03, -1.49], "O138": [1.93, -0.74, -0.49], "O109": [-0.26, -2.28, 0.6], "In8": [0.99, 2.22, 1.91], "O102": [-2.77, 0.29, 0.16], "As13": [-0.38, 0.38, 3.11], "O219": [0.35, -2.0, -2.43], "O124": [-2.19, -1.75, -1.57], "Al182": [3.12, 0.0, -1.51], "Al142": [0.54, -0.38, -3.19], "Al122": [-0.56, 2.34, -2.57], "O202": [0.92, 2.74, -1.77], "O218": [2.33, 0.12, -3.08], "O103": [0.36, 3.94, 0.79], "O186": [-1.98, 2.84, -1.73], "O242": [3.58, 1.68, -1.18], "Al160": [2.61, 2.93, -2.16], "In1": [4.72, -1.92, 0.71], "Al248": [1.47, 4.92, -0.17], "In6": [1.43, -4.36, 1.43], "As16": [2.88, 3.43, 3.08], "O201": [2.81, 4.46, -1.25]}, "top, those over 0.1 Å from the start": {"H259": [0.0, 0.0, 0.0], "O257": [1.36, 1.0, -0.17], "H258": [1.05, 1.74, -0.76], "O165": [-0.61, 0.72, -2.16], "In5": [-1.65, -1.23, 1.25], "Al139": [0.9, -2.26, -0.62], "O138": [2.3, -1.27, -0.29], "O109": [-0.24, -2.59, 0.66], "In8": [1.04, 1.98, 1.67], "As13": [-0.38, 0.26, 2.97], "O219": [0.35, -1.93, -2.31], "Al182": [2.92, 0.16, -1.2], "Al142": [0.51, -0.31, -3.11], "Al122": [-0.51, 2.49, -2.5], "O202": [0.96, 3.06, -1.69], "O218": [2.24, 0.26, -2.87], "O103": [0.23, 3.71, 0.75], "O186": [-1.94, 2.95, -1.65], "O242": [3.6, 1.83, -1.16], "Al160": [2.69, 3.02, -2.18], "In1": [4.14, -1.92, 0.59], "Al248": [1.29, 4.61, -0.4], "In6": [1.2, -4.58, 1.39], "As16": [2.82, 3.27, 2.96], "O201": [2.87, 4.57, -1.31]}, "end, those over 0.1 Å from the start": {"H259": [-0.48, -0.1, 0.58], "O257": [1.52, 1.08, -0.17], "H258": [1.19, 1.8, -0.75], "O165": [-0.6, 0.71, -2.09], "In5": [-1.76, -1.42, 1.16], "Al139": [0.91, -2.29, -0.61], "Al183": [-2.16, 0.13, -1.4], "O138": [2.26, -1.25, -0.27], "O109": [-0.24, -2.72, 0.65], "In8": [1.07, 1.97, 1.64], "O102": [-2.91, 0.28, 0.19], "As13": [-0.39, 0.21, 2.87], "O219": [0.33, -1.93, -2.28], "O124": [-2.19, -1.69, -1.45], "Al182": [2.91, 0.2, -1.17], "Al142": [0.51, -0.3, -3.07], "Al122": [-0.51, 2.48, -2.47], "O202": [0.97, 3.1, -1.71], "O218": [2.24, 0.27, -2.85], "O103": [0.23, 3.7, 0.73], "O186": [-1.94, 2.97, -1.62], "O242": [3.67, 1.84, -1.25], "Al160": [2.71, 3.04, -2.21], "In1": [4.09, -1.95, 0.58], "Al248": [1.29, 4.61, -0.42], "In6": [1.15, -4.58, 1.36], "As16": [2.82, 3.27, 2.97], "O201": [2.89, 4.58, -1.33]}}, "run_times": ["r²SCAN relaxation in our DFT code (256 atoms): 126 s on 16 vCPUs (AMD EPYC).", "r²SCAN single point with a search for lower states in our DFT code, 4 runs (256 to 258 atoms): 169 to 438 s each on 32 vCPUs (Intel Xeon).", "sketches of the reaction's routes from a model of springs: 3 s on 2 vCPUs (AMD EPYC).", "searches for saddles and their ends with a learned potential, and not DFT (258 atoms): 90 s on one shared H100.", "r²SCAN single point in our DFT code, 4 runs (258 atoms): 121 to 400 s each on 16 vCPUs (AMD EPYC, Intel Xeon).", "r²SCAN relaxation of a reaction's end in our DFT code, 8 runs (258 atoms): 289 to 1,982 s each on 16 vCPUs (AMD EPYC, Intel Xeon).", "r²SCAN elastic band in our DFT code (258 atoms): 4,584 s on 32 vCPUs (AMD EPYC).", "r²SCAN relaxation of a reaction's end in our DFT code (255 atoms): 23 s on one H100.", "r²SCAN single point with a search for lower states in our DFT code (255 atoms): 17 s on one H100.", "HSE06 relaxation in our DFT code (256 atoms): 28 s on one H100.", "HSE06 single point with a search for lower states in our DFT code (256 atoms): 52 s on one H200.", "HSE06 relaxation of a reaction's end in our DFT code, 2 runs (258 atoms): 747 to 1,125 s each on 32 vCPUs (AMD EPYC).", "HSE06 elastic band in our DFT code (258 atoms): 400 s on one H100.", "HSE06 single point with a search for lower states in our DFT code, 4 runs (255 to 258 atoms): 54 to 65 s each on one H100.", "HSE06 relaxation of a reaction's end in our DFT code (255 atoms): 43 s on one H100.", "HISS single point with a search for lower states in our DFT code, 4 runs (255 to 258 atoms): 63 to 79 s each on one H100.", "HISS single point with a search for lower states in our DFT code (256 atoms): 79 s on one H200.", "RPBE single point with a search for lower states in our DFT code, 3 runs (258 atoms): 112 to 144 s each on 32 vCPUs (AMD EPYC).", "RPBE single point with a search for lower states in our DFT code, 2 runs (255 to 256 atoms): 12 to 15 s each on one H100.", "r²SCAN+rVV10 single point with a search for lower states in our DFT code, 3 runs (258 atoms): 176 to 212 s each on 32 vCPUs (AMD EPYC, Intel Xeon).", "r²SCAN+rVV10 single point with a search for lower states in our DFT code, 2 runs (255 to 256 atoms): 14 to 17 s each on one H100.", "LC-ωPBE single point with a search for lower states in our DFT code, 5 runs (255 to 258 atoms): 104 to 158 s each on one H100.", "r²SCAN displacements of hydrogen in our DFT code, 3 runs (258 atoms): 549 to 1,207 s each on 16 vCPUs (AMD EPYC, Intel Xeon)."]}